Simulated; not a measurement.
{"formula": "CaCuAlGe2", "space_group": "I-4m2", "property": "optical response and colour of a metal", "method": {"name": "r²SCAN", "program": "dft", "known_error": "In our tests on 21 metals, its reflectance near 633 nm missed the measured one by 4 percentage points in the median, but by 19 to 28 in copper, TiN and AuAl₂, and in an earlier test by 38 in VN."}, "notes": ["The spectrum is that of independent particles, without local fields or spin–orbit coupling. The free electrons' damping isn't calculated, but taken as 0.1 eV. The transitions between bands are smeared by 0.1 eV, and their lifetimes, which would smooth peaks and dips, are left out.", "A reflectance is a flat surface's at normal incidence, and the colour is that of its mirror reflection in daylight. They and ε are means over polarisations. The film is free-standing and has that mean ε, and the sunlight is AM1.5G. The sphere is far smaller than the wavelength, and a value for a range is a mean over photon energy.", "r²SCAN puts the filled d bands of Cu too high, so any transitions from them begin too low, in a true metal by some tenths of an eV.", "The lowest plasmon is taken as the first energy at which ε₁ rises through zero with an ε₂ under 2, or under 5 if that zero is sharp. The strongest peak of energy loss can lie far higher. Over 8 eV ε₁ often grazes zero, so the plasmon can be many eV wide, and another zero could have counted. Its energy hasn't been tested against measurement."], "structure": {"cell": {"a": 4.137, "c": 10.797}, "sites": [["Ca", "2a", 0, 0, 0], ["Cu", "2c", 0, 0.5, 0.25], ["Al", "2d", 0, 0.5, 0.75], ["Ge", "4e", 0, 0, 0.383]], "relaxed_in": "r²SCAN", "starting_structure": "a calculated one from the Alexandria database"}, "values": {"unscreened_plasma_energy_of_free_electrons_eV": 3.95, "least_unscreened_plasma_energy_over_polarisations_eV": 3.87, "polarisation_of_plasmon_and_onset": "none, as they are those of the mean ε", "lowest_plasmon_eV": 14.88, "interband_onset_eV": null, "reflectance_percent": {"450 nm": 53, "550 nm": 49, "633 nm": 47, "650 nm": 47}, "permittivity_at_633_nm": {"ε1": 7.1, "ε2": 22}, "interband_ε2": {"0.5 eV": 23, "0.75 eV": 14, "1 eV": 16, "1.25 eV": 13, "1.5 eV": 14, "2 eV": 21, "3 eV": 22, "5 eV": 8.0}, "colour_CIELAB": {"L*": 75, "a*": 0, "b*": -4, "C*": 4}, "sunlight_absorbed_by_an_opaque_piece_percent": 50, "daylight_through_a_10_nm_film_percent": 23, "width_of_hyperbolic_range_eV": 0.0, "absorption_of_a_small_sphere_in_water_um2_per_um3": {"400 to 700 nm": 9.0, "700 to 1350 nm": 6.4}, "mean_interband_ε2_from_800_to_2500_nm": 15}, "ground_state": {"method": "r²SCAN", "program": "dft", "energy_above_hull_meV_per_atom": 68, "magnetic_order": "none"}, "notes_on_the_results": {"notes": ["The free electrons' plasma energy is 3.95 eV (4.0 across c and 3.9 along c). The mean ε₁ first rises through zero at 0.87 eV, but with an ε₂ of 16 that is too damped to count as a plasmon. The lowest zero that is sharp, or has little loss, is the plasmon at 14.88 eV.", "Up to 8 eV, the mean ε₂ of the transitions between bands has local peaks of 23 at 1.8 eV and 22 at 2.9 eV. It is already over 1 at 0.3 eV, the lowest energy that is looked at, so no onset is given. A clear window, in which it stays under 1 just above the plasmon, is looked for only where the plasmon lies under 5 eV.", "At 633 nm, by axis, ε is 10 + 10i across c and 0.80 + 45i along c. Depending on the polarisation, it reflects 38% across c and 65% along c, a contrast of 28 points by the unrounded values.", "Between 0.5 and 5 eV, a small sphere of it in water absorbs with its most prominent peak at 1.16 eV, where its cross-section for each volume is 7.6 μm² per μm³ and ε is 0.76 + 11i for the polarisation that absorbs most. By 5 eV that cross-section has risen further, to 67. The sphere's plasmon needs ε₁ near −3.5 and a small ε₂.", "From 1.98 eV to 3.16 eV, ε₁ is negative for one polarisation and positive for another, and that is the widest of several such stretches. But to count as hyperbolic it has to be larger in size than ε₂ in both, and no such range is 0.05 eV wide. Within that stretch it comes nearest at 2.48 eV, where ε is 15 + 15i across c and −9.0 + 23i along c."]}, "run_times": {"this_property": ["r²SCAN single point with independent-particle optics (5 atoms, 800 k-points, 400-point k-mesh for the optics, 64 bands, k·p interpolation between the k-points): 35 s on 4 vCPUs (AMD EPYC)."]}}